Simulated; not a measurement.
{"formula": "HoGaO3", "space_group": "Pnma", "property": "refractive index and optical absorption", "method": {"name": "r²SCAN by independent particles, moved to HSE06's gap, without excitons, local fields, phonons or spin–orbit coupling", "program": "our DFT code"}, "notes": ["The 4f electrons of Ho are held in the core, so every transition from or to them is missing, and the real crystal can absorb light below these onsets.", "The remaining notes are on the crystal's structure and ground state.", "Ho is calculated as trivalent, with its 4f electrons held in the core, so their moment and levels are left out. Its PAW file is pslibrary's, regenerated with an added f projector that was set by agreement with VASP.", "The gap in r²SCAN is usually too narrow, but the 4f levels that are left out, above all Pr's and Tb's, can really lie inside a wide gap, and make the real one narrower still."], "caution": "The crystal's structure or ground state is in some doubt; see the notes after the results.", "values": {"refractive_index_at_long_wavelengths": 1.97, "electronic_permittivity": 3.88, "refractive_index_at_589_nm": 2.0, "refractive_index_at_589_nm_by_polarisation": {"along a": 2.01, "along b": 1.98, "along c": 2.01}, "birefringence_at_long_wavelengths": 0.032, "birefringence_at_589_nm": 0.034, "abbe_number": 52, "onset_of_direct_absorption_at_1_per_μm_eV": 5.86, "onset_above_band_gap_eV": 0.05, "onset_of_direct_absorption_at_10_per_μm_eV": 6.42, "direct_absorption_at_589_nm_per_μm": 0, "efficiency_of_an_ideal_solar_cell_0.5_μm_thick_by_direct_absorption_percent": 0.0}, "structure": {"cell": {"a": 5.524, "b": 7.515, "c": 5.221}, "sites": [["Ho", "4c", 0.0694, 0.25, 0.4807], ["Ga", "4a", 0, 0, 0], ["O", "4c", 0.4635, 0.25, 0.6096], ["O", "8d", 0.1958, 0.556, 0.6939]], "relaxed_in": "r²SCAN", "starting_structure": "a calculated one from the Materials Project"}, "ground_state": {"method": "r²SCAN", "program": "our DFT code", "energy_above_hull_meV_per_atom": 27, "magnetic_order_without_4f_moments": "none"}, "notes_on_the_results": {"notes": ["Every transition is moved up by 1.02 eV, which makes the least direct gap 5.81 eV, as in HSE06. That is also its band gap.", "The transition across r²SCAN's least direct gap, at Γ, is allowed: its Kane energy 2|p|²/m is 3.02 eV, as a mean over polarisations (0.00 along a, 9.1 along b and 0.00 along c). Another strong transition lies only 0.15 eV higher, and isn't counted.", "Some polarisation reaches 1 per μm at 5.81 eV, and at 5.98 eV all of them do, a spread of 0.17 eV. By axis, it is first reached at 5.92 eV along a, 5.81 eV along b and 5.98 eV along c.", "Up to 13 eV, the mean ε₂, smoothed, has peaks of 6.9 at 9.2 eV and 5.8 at 11.0 eV.", "The onsets share the error of HSE06's gap. In our tests on crystals other than halides to which it gave 4 to 6 eV, HSE06 missed 14 measured band gaps by 0.4 eV on average, nearly always too narrow, and 28 edges of absorption by as much, either way.", "The remaining notes are on the crystal's structure and ground state.", "Learned potentials relaxed some other structures of this formula and put them higher, and DFT didn't calculate them, so one may still be lower."], "on_the_method": {"known_error": "We have no test with 4f electrons held in the core, and in our tests on 54 other crystals with direct gaps over 1.2 eV, it missed the refractive index measured below the gap by 3% on average."}}, "run_times": {"this_property": ["Our DFT code, HSE06 single point with band energies (20 atoms, 24 k-points, bands at 5 k-points): 87 s on 16 vCPUs (AMD EPYC).", "Our DFT code, r²SCAN single point with independent-particle optics, 2 runs (20 atoms, 72 k-points): 22 s (1 k-point for the optics, 55 empty bands) and 4.6 min (72 empty bands) on 4 vCPUs (AMD EPYC).", "Together these used 43 vCPU-minutes."]}}